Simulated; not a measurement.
{"formula": "YAsOSe2", "space_group": "P4/nmm", "property": "electric field gradients and quadrupole couplings", "method": {"name": "r²SCAN+rVV10", "program": "dft", "known_error": "In our tests on 74 crystals, 83 quadrupole couplings of various elements lay typically 10% from the measured ones, and within 25% four times in five, though small ones can be far off."}, "notes": ["The gradients are for atoms at rest. Vzz is the tensor's principal value of largest size. A coupling is the size of eQVzz/h, for the isotope's tabulated quadrupole moment Q (Stone, IAEA, INDC(NDS)-0833, 2021). A site's number counts its element's sites in the structure's order."], "caution": "The crystal's structure or ground state is in some doubt; see the notes after the results.", "structure": {"origin_choice": 2, "cell": {"a": 3.821, "c": 13.956}, "sites": [["Y", "2c", 0.25, 0.25, 0.0819], ["As", "2c", 0.25, 0.25, 0.6376], ["O", "2a", 0.75, 0.25, 0], ["Se", "2c", 0.25, 0.25, 0.3936], ["Se", "2c", 0.25, 0.25, 0.8069]], "relaxed_in": "r²SCAN+rVV10", "starting_structure": "a guess, made by putting other elements into a structure that a learned potential had relaxed, and scaling its cell"}, "values": {"sites": {"Y": {"Vzz_1e21_V_per_m2": 6.63, "asymmetry": 0.0}, "As": {"Vzz_1e21_V_per_m2": -7.21, "asymmetry": 0.0, "Vzz_axis": "along c (towards a neighbouring Se)", "isotope": "75As", "quadrupole_coupling_size_MHz": 54.2, "highest_NQR_line_MHz": 27.1}, "O": {"Vzz_1e21_V_per_m2": 1.62, "asymmetry": 0.0, "isotope": "17O", "quadrupole_coupling_size_MHz": 1.01, "highest_NQR_line_MHz": 0.302}, "Se1": {"Vzz_1e21_V_per_m2": -37.7, "asymmetry": 0.0}, "Se2": {"Vzz_1e21_V_per_m2": 33.8, "asymmetry": 0.0}}}, "ground_state": {"method": "r²SCAN+rVV10", "program": "dft", "energy_above_hull_meV_per_atom": 40, "magnetic_order": "none"}, "notes_on_the_results": {"notes": ["By Löwdin's projections, As's p orbital along the axis of Vzz holds 0.93 electrons, and the two across it 0.92 each on average. These counts move charge from anions to cations, so they compare only between sites with like neighbours, and to about 0.03 electron. In our tests an imbalance of under 0.2 electron followed the gradient poorly.", "The remaining notes are on the crystal's structure and ground state.", "In r²SCAN+rVV10, a gap as narrow as this crystal's is often half the real one, or less."]}, "run_times": {"this_property": ["r²SCAN+rVV10 single point with electric field gradients (10 atoms, 196 k-points): 15 s on 4 vCPUs (AMD EPYC).", "r²SCAN+rVV10 single point (10 atoms, 196 k-points): 18 s on 4 vCPUs (AMD EPYC).", "Together these used 2.2 vCPU-minutes."]}}